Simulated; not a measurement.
{"formula": "Y5Au2Si2", "space_group": "Cmce", "property": "optical response and colour of a metal", "method": {"name": "r²SCAN", "program": "dft", "known_error": "In our tests on 21 metals, its reflectance near 633 nm missed the measured one by 4 percentage points in the median, but by 19 to 28 in copper, TiN and AuAl₂, and in an earlier test by 38 in VN."}, "notes": ["The spectrum is that of independent particles, without local fields or spin–orbit coupling. The free electrons' damping isn't calculated, but taken as 0.1 eV. The transitions between bands are smeared by 0.1 eV, and their lifetimes, which would smooth peaks and dips, are left out.", "A reflectance is a flat surface's at normal incidence, and the colour is that of its mirror reflection in daylight. They and ε are means over polarisations. The film is free-standing and has that mean ε, and the sunlight is AM1.5G. The sphere is far smaller than the wavelength, and a value for a range is a mean over photon energy.", "r²SCAN puts the filled d bands of Au too high, so any transitions from them begin too low, in a true metal by some tenths of an eV.", "The lowest plasmon is taken as the first energy at which ε₁ rises through zero with an ε₂ under 2, or under 5 if that zero is sharp. The strongest peak of energy loss can lie far higher. Over 8 eV ε₁ often grazes zero, so the plasmon can be many eV wide, and another zero could have counted. Its energy hasn't been tested against measurement."], "values": {"unscreened_plasma_energy_of_free_electrons_eV": 2.21, "least_unscreened_plasma_energy_over_polarisations_eV": 1.4, "polarisation_of_plasmon_and_onset": "along c", "lowest_plasmon_eV": 13.57, "interband_onset_eV": null, "reflectance_percent": {"450 nm": 44, "550 nm": 45, "633 nm": 50, "650 nm": 50}, "permittivity_at_633_nm": {"ε1": -0.67, "ε2": 14}, "interband_ε2": {"0.5 eV": 67, "0.75 eV": 44, "1 eV": 30, "1.25 eV": 21, "1.5 eV": 16, "2 eV": 14, "3 eV": 9.2, "5 eV": 7.5}, "plasmonic_quality_−ε1/ε2_at_633_nm": 0.05, "colour_CIELAB": {"L*": 74, "a*": 2, "b*": 3, "C*": 3}, "sunlight_absorbed_by_an_opaque_piece_percent": 47, "daylight_through_a_10_nm_film_percent": 35, "width_of_hyperbolic_range_eV": 0.0, "absorption_of_a_small_sphere_in_water_um2_per_um3": {"400 to 700 nm": 21, "700 to 1350 nm": 7.1}, "mean_interband_ε2_from_800_to_2500_nm": 33}, "structure": {"cell": {"a": 15.439, "b": 7.502, "c": 7.511}, "sites": [["Y", "4a", 0, 0, 0], ["Y", "16g", 0.1354, 0.1789, 0.3287], ["Au", "8d", 0.2066, 0, 0], ["Si", "8f", 0, 0.1186, 0.6201]], "relaxed_in": "r²SCAN", "starting_structure": "a calculated one from the Alexandria database"}, "ground_state": {"method": "r²SCAN", "program": "dft", "energy_above_hull_meV_per_atom": 34, "magnetic_order": "none"}, "notes_on_the_results": {"notes": ["The free electrons' plasma energy is 2.21 eV (1.4 along a, 2.3 along b and 2.7 along c). The plasmon is given for light polarised along c, where the crystal conducts best. That polarisation's ε₁ first rises through zero at 3.65 eV, but with an ε₂ of 6.9 that is too damped to count as a plasmon. The lowest zero that is sharp, or has little loss, is the plasmon at 13.57 eV.", "For light polarised along c, the ε₂ of the transitions between bands is already over 1 at 0.3 eV, the lowest energy that is looked at, so no onset is given. A clear window, in which it stays under 1 just above the plasmon, is looked for only where the plasmon lies under 5 eV.", "At 633 nm, by axis, ε is 2.6 + 15i along a, −2.3 + 14i along b and −2.3 + 14i along c. Depending on the polarisation, it reflects 46% along a, 52% along b and 51% along c, a contrast of 6 points.", "The absorption of a small sphere of it in water has no strong, clear peak between 0.5 and 5 eV, but rises to 51 μm² per μm³ by 5 eV. The sphere's plasmon needs ε₁ near −3.5 and a small ε₂.", "From 0.3 eV, the lowest energy that is looked at, to 3.65 eV, ε₁ is negative for one polarisation and positive for another, and that is the widest of several such stretches. But to count as hyperbolic it has to be larger in size than ε₂ in both, and no such range is 0.05 eV wide. Within that stretch it comes nearest at 0.72 eV, where ε is 12 + 28i along a, −18 + 64i along b and −27 + 51i along c."]}, "run_times": {"this_property": ["r²SCAN single point with independent-particle optics (18 atoms, 144 k-points, 36-point k-mesh for the optics, 273 bands, k·p interpolation between the k-points): 47 s on 16 vCPUs (Intel Xeon)."]}}